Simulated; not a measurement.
{"formula": "Cu2NpI6", "space_group": "C2/m", "property": "Mössbauer parameters", "of": {"nucleus": "237Np"}, "method": {"name": "r²SCAN+rVV10", "program": "dft", "known_error": "In our tests its isomer shifts missed 6 measured ones by 6 mm/s on average, of a range of 92."}, "notes": ["The parameters are for atoms at rest. They are calculated with harder PAW data than usual. Velocities are for the γ ray of 59.54 keV. They are calculated without the U, on the structure and in the magnetic order that r²SCAN+U+rVV10 gave. The coupling is eQVzz, for the ground level's tabulated quadrupole moment Q of +3886 mb (Stone, IAEA, INDC(NDS)-0833, 2021).", "The isomer shift is against NpAl₂, from the density at the nucleus by a straight line that is fitted to the measured shifts of 6 sites. So few sites, of which only one is in a metal, make the known error itself unsure. The one of Np(VI) was missed by 16 mm/s when it was left out of the fit. We haven't compared this nucleus's calculated couplings with measured ones.", "Spin–orbit coupling is left out, which can move the gradients at and beside Np and I. In our tests it moved some heavy elements' by next to nothing, and Bi's in Bi₂Se₃ by over half.", "The gradients are those of the magnetic state, whose order, uneven filling of the orbitals or slight distortion can give a site a gradient or an asymmetry that the structure's symmetry forbids.", "The remaining notes are on the crystal's structure and ground state.", "A partly filled 5f shell has several states in r²SCAN, and a calculation can end in one that is up to 0.1 eV per atom above the lowest, with another gap and another ranking of the magnetic orders.", "The ground state's moments on neptunium are the spins alone, without the orbital moments that spin–orbit coupling brings. The real moments on neptunium, and their order, may be quite different, or they may vanish.", "r²SCAN puts the filled 5f levels of neptunium too high and the empty ones too low, which can close a gap, and then makes its magnetic order unreliable.", "r²SCAN+U+rVV10 can choose the wrong magnetic order, or give one to a crystal that really has none."], "caution": "The crystal's structure or ground state is in some doubt; see the notes after the results.", "values": {"sites": {"Np": {"isomer_shift_mm_per_s": 15, "quadrupole_coupling_mm_per_s": null}}}, "structure": {"cell": {"a": 16.005, "b": 4.246, "c": 10.115, "beta": 101.42}, "sites": [["Cu", "4i", 0.2192, 0, 0.4114], ["Np", "2a", 0, 0, 0], ["I", "4i", 0.0543, 0, 0.3], ["I", "4i", 0.2075, 0, 0.6644], ["I", "4i", 0.3655, 0, 0.0249]], "relaxed_in": "r²SCAN+U+rVV10 (U = 3 eV on Cu)", "starting_structure": "a calculated one from the Alexandria database"}, "ground_state": {"method": "r²SCAN+U+rVV10", "program": "dft", "energy_above_hull_meV_per_atom": 65, "magnetic_order": "ferromagnetic", "kind_of_order_is_decided_in_this_method": false}, "notes_on_the_results": {"notes": ["At Np the calculation gives a quadrupole coupling eQVzz of −18.57 mm/s, from Vzz = −9.49 towards a neighbouring I and η = 0.63, with Vzz in 10²¹ V/m².", "No quadrupole coupling is given as a value, since the f shell may be partly filled, and this calculation can't be relied on for which of its orbitals are filled.", "No hyperfine field is given, since at Np it usually comes mostly from the 5f electrons' orbital moment, which needs spin–orbit coupling.", "The remaining notes are on the crystal's structure and ground state.", "The magnetic order is undecided, since the lowest states are too close to rank with confidence.", "The crystal comes out as a metal with its U, which suits insulators: a U favours moments, and an order of charges or orbitals that would open a gap can be missed."]}, "run_times": {"this_property": ["r²SCAN+rVV10 single point (9 atoms, 36 k-points, spin-polarised): 12 min on 4 vCPUs (Intel Xeon).", "r²SCAN+rVV10 single point (9 atoms, 288 k-points, spin-polarised): 3.3 min on 16 vCPUs (Intel Xeon).", "r²SCAN+rVV10 single point with electric field gradients (9 atoms, 1,280 k-points, spin-polarised, 800 eV cutoff): 11 min on 32 vCPUs (Intel Xeon).", "r²SCAN+rVV10 single point with electric field gradients (9 atoms, 576 k-points, spin-polarised, 800 eV cutoff): 15 min on 16 vCPUs (Intel Xeon).", "Together these used 11 vCPU-hours."]}}